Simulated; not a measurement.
{"formula": "Ca2Ir2ZnAl", "space_group": "Ibam", "property": "plasma frequency and Fermi velocity", "method": {"name": "r²SCAN", "program": "The DFT code and BoltzTraP2 26.3.1", "known_error": "In our tests on 28 metals, its plasma frequencies missed the measured ones by 13% in the median and were mostly too high, most of all in the magnets Fe and FeSn, at 1.7 and 2.6 times the measured."}, "notes": ["BoltzTraP2 interpolated the bands from 1024 irreducible k-points. The sums over the Fermi surface are at 300 K, without spin–orbit coupling. The plasma frequency is Drude's, unscreened. All electrons are taken to have one mean free path λ, which isn't calculated. Correlations that make electrons heavier are left out."], "structure": {"cell": {"a": 5.853, "b": 13.933, "c": 5.877}, "sites": [["Ca", "8j", 0.2423, 0.1725, 0], ["Ir", "8j", 0.2349, 0.397, 0], ["Zn", "4a", 0, 0, 0.25], ["Al", "4b", 0.5, 0, 0.25]], "relaxed_in": "r²SCAN", "starting_structure": "a calculated one from the Alexandria database"}, "values": {"plasma_frequency_eV": 3.37, "rms_fermi_velocity_1e5_m_per_s": 5.63, "resistivity_times_mean_free_path_1e-16_ohm_m2": 27.6, "lowest_plasma_frequency_eV": 2.05, "highest_plasma_frequency_eV": 3.89, "resistivity_times_mean_free_path_along_best_axis_1e-16_ohm_m2": 21.4, "resistivity_times_mean_free_path_along_worst_axis_1e-16_ohm_m2": 63.3}, "ground_state": {"method": "r²SCAN", "program": "dft", "energy_above_hull_meV_per_atom": 78, "magnetic_order": "none"}, "notes_on_the_results": {"notes": ["The plasma frequency is 3.89 eV along c, 3.84 along a and 2.05 along b, with a root mean square of 3.37. On their own k-mesh, these sums have 0.27 states per eV and atom at the Fermi level.", "The resistivity times λ is 21.4 × 10⁻¹⁶ Ω m² along a, 21.6 along c and 63.3 along b, with a harmonic mean of 27.6."]}, "run_times": {"this_property": ["r²SCAN single point with band energies, 7 runs (12 atoms, 200 k-points): from 10 s (bands at 65 k-points) to 26 s (bands at 1,024 k-points) on 16 vCPUs (AMD EPYC), summing to 2.1 min.", "BoltzTraP2, band interpolation and Boltzmann transport, 4 runs (12 atoms, 5 bands): from 5 s (65 irreducible k-points) to 12 s (1,024 irreducible k-points) on 4 vCPUs (AMD EPYC), summing to 29 s.", "Together these used 36 vCPU-minutes."]}}